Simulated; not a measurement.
{"title": "CH₃F breaking its C–F bond, on a free monolayer of MoS₂, with one top S in 16 missing", "sort": "an etchant's dissociation", "process": "chemical etching, by neutral molecules or atoms in a vacuum, with no ions, light or solvent", "equation": "the surface + CH₃F(g) → CH₃ (near the surface, with no covalent bond to it) + F (on 2 Mo)", "notation": "A star marks an atom that is bound to the rest of the solid, a dot a dangling bond, and (g) one molecule or atom in the gas.", "surface": "a free monolayer of MoS₂, with one top S in 16 missing.", "molecules": ["CH₃F, fluoromethane"], "series": [{"series": "A molecule breaks one of its bonds on a bare surface (the surface: a free monolayer of MoS₂, with one top S in 16 missing)", "what_changes": "the etchant", "here": "CH₃F"}, {"series": "A molecule breaks one of its bonds on a bare surface (the etchant: CH₃F)", "what_changes": "the surface and its site", "here": "a free monolayer of MoS₂, with one top S in 16 missing"}], "method": {"slab": "The sheet has the bulk crystal's lattice, and one atom is held so that it can't drift. For this record DFT relaxed all but the 1 held atoms of the slab's 47 (Mo₁₆S₃₁), in a periodic cell of 12.69 by 12.69 Å at 120° (1.40 nm²) that is 20 Å high. The cell's sides and the held atoms' places were set beforehand, with our DFT code, another plane-wave PAW code.", "dft": "Plane-wave PAW DFT in VASP 6.6.1, with a cutoff of 500 eV, a 2×2 mesh of k-points shifted from Γ by 0.5 and 0.5 of a step, Gaussian smearing of 0.01 eV and a dipole correction. Each gas is one molecule in a box, at the same cutoff. The PAW datasets are VASP's C_GW_new, F_GW_new, H_GW, Mo_sv_GW and S_h, whose projectors are applied in real space on slabs. Structures were converged on r²SCAN+rVV10's own forces, to 0.03 eV/Å unless a doubt says otherwise, by our optimiser, in which a learned potential only chooses the next point. Each energy is then a single point from a fresh start, with its total moment held at a whole number. Where a closed shell on a slab had orbitals that polarise easily, or a narrow gap, a start with opposed moments was tried too, and a triplet if that won, if the gap was narrow or, in r²SCAN+rVV10, if one atom had filled and empty levels close together. A molecule with a small gap was tried at other total moments. Other methods began from r²SCAN+rVV10's moments, and on a slab kept an open shell's total. The lowest state is given, and that search can miss a lower one. The values in HSE06-D3(BJ), rev-vdW-DF2 and RPBE are such single points on r²SCAN+rVV10's structures, and not those methods' own minima or saddles. RPBE has no dispersion term, so can put a state that dispersion binds, as it does a large adsorbed molecule, far too high. Short launches in RPBE start each run, seed its spins, and print the charges of r²SCAN+rVV10's orbitals, which they then hold still. Their energies and forces, of which VASP can warn, aren't used. HSE06's exact exchange is on VASP's coarser grid (PRECFOCK = Fast), which by an estimate puts about 1% of such cases off by 0.02 to 0.05 eV, or over 10% of a small value.", "search": "Paths were searched with the potential PET-MAD (PET-MAD-S 1.6, learned from r²SCAN without spin), with D3(BJ) added. From 8 choices of reacting atoms it relaxed 100 poses with the bonds half made, tried to climb from 14 of them to saddles, and drove the bonds from 10 other starts, and found 22 paths, repeats included. The choices were of these sorts: with only F drawn to Mo; with F drawn to Mo and C to S; with F drawn to Mo and C to Mo. 4 of the lowest paths were then tried in DFT. The record gives one that runs downhill from the gas if there is one, and otherwise the lowest, preferring those without side reactions. Each saddle has a negative curvature in DFT, and was followed down on both sides. A lower path, or another reaction altogether, may exist. Any barrier between the gas and the path's start wasn't searched for in DFT. Beside those counts, a second search from 31 new starts, with another learned potential, offered DFT one further path. The lowest product was sought from poses of the whole gas, and then by 214 relaxations in another learned potential, with the fragments set down at random sites or as in like cases' products. DFT relaxed 3 of the forms that those searches gave. The times that are listed leave out those searches' runs on the potentials.", "zero_point_terms": "They are harmonic, from the vibrations of 15 atoms at and around the reacting bonds, with all the others held. DFT's are from central differences of 0.03 Å, which soften the turning of an X–H, so that a free H₂'s or HF's reads up to about 200i cm⁻¹. "}, "known_errors": ["This sort of step hasn't been checked against measurements. Where 17 saddles from the same search were set against experiments, mostly for small molecules on silicon and metals, r²SCAN+rVV10's energy from the gas was off by 0.38 eV on average (70% of their mean size), and too low in 16. These checks, and any counts of repeated searches, are from calculations in our DFT code, another code. The quickest 26 of 28 steps that were searched afresh in both codes had the same sort of outcome, though in one a search found only a part of the path. Their r²SCAN+rVV10 barriers and other energies differed by a mean 0.018 eV (under 2%), and by at most 0.05 eV but for two reaction energies (0.13 and 0.28 eV), whose searches probably found different products. The other 2 weren't compared.", "In a random 44 steps with a whole barrier, a harder search from another seed moved that by a mean 0.04 eV (3%), and lowered no highest saddle by over 0.05 eV, but in two it found only a barrier 0.3 or 0.5 eV (5 or 48%) higher. Of eight with a partial or stray path, it lowered one by 1.05 eV (75% of those barriers' mean). Of 11 with no barrier, it gave a saddle in one. ", "Energies are electronic ones, extrapolated to no smearing, with no zero-point, thermal or entropy terms and no spin–orbit coupling. They hold for this slab and coverage, and the slab's size wasn't varied for this case.", "The usual search tries only some starts, at nearby pairs of sites, so for a dissociation it can miss a much easier route, such as an attack from another side or by a farther atom."], "reacting_bonds": {"mechanism_searched": "One C–F bond parts. The halves were drawn towards open atoms of the surface, but are free to end anywhere, or to part further.", "site_and_mechanism": "with F drawn to Mo and C to Mo", "bonds_to_break": ["F52–C48"], "pairs_that_the_search_drew_together": ["Mo20–F52", "Mo31–C48"]}, "outcome": "One saddle was found on the path. The lowest product found with no other bond of the gas parted is CH₃ (on 1 S) + F (on 2 Mo).", "values": [{"quantity": "barrier", "definition": "The energy of the saddle less that of the path's start.", "eV": {"r²SCAN+rVV10": 0.96, "HSE06-D3(BJ)": 1.27, "rev-vdW-DF2": 0.9, "RPBE": 1.43}, "agreement": "The slab's 3 methods with dispersion span 0.37 eV, or 39% of r²SCAN+rVV10's value.", "zero_point_term_to_add_eV": {"r²SCAN+rVV10": -0.09}}, {"quantity": "saddle's energy from the gas", "definition": "The energy of the saddle less that of the reactants apart. It's negative where the saddle lies below the gas's level.", "eV": {"r²SCAN+rVV10": 0.71, "HSE06-D3(BJ)": 1.03, "rev-vdW-DF2": 0.69, "RPBE": 1.55}, "agreement": "The slab's 3 methods with dispersion agree on the sign, and span 0.34 eV, or 48% of r²SCAN+rVV10's value. RPBE, without dispersion, has the same sign as r²SCAN+rVV10.", "zero_point_term_to_add_eV": {"r²SCAN+rVV10": -0.07}}, {"quantity": "reverse barrier", "definition": "The energy of the saddle less that of the path's end.", "eV": {"r²SCAN+rVV10": 0.57, "HSE06-D3(BJ)": 0.65, "rev-vdW-DF2": 0.11, "RPBE": 0.4}, "agreement": "The slab's 3 methods with dispersion span 0.54 eV, or 95% of r²SCAN+rVV10's value.", "zero_point_term_to_add_eV": {"r²SCAN+rVV10": 0.06}}, {"quantity": "largest rise", "definition": "Each method's own largest rise from one state to a later one, between the reactants and the products, among the states that it calculated. In r²SCAN+rVV10 it's from the path's start to the saddle.", "eV": {"r²SCAN+rVV10": 0.96, "HSE06-D3(BJ)": 1.27, "rev-vdW-DF2": 0.9, "RPBE": 1.55}, "agreement": "The slab's 3 methods with dispersion span 0.37 eV, or 39% of r²SCAN+rVV10's value.", "zero_point_term_to_add_eV": {"r²SCAN+rVV10": -0.09}}, {"quantity": "adsorption energy", "definition": "The energy of the path's start less that of the reactants apart. It's negative where the gas binds, before it reacts. Only places near the reacting sites were searched.", "eV": {"r²SCAN+rVV10": -0.25, "HSE06-D3(BJ)": -0.24, "rev-vdW-DF2": -0.22, "RPBE": 0.13}, "agreement": "The slab's 3 methods with dispersion agree on the sign, and span 0.03 eV, or 12% of r²SCAN+rVV10's value. RPBE, without dispersion, has the opposite sign to r²SCAN+rVV10.", "zero_point_term_to_add_eV": {"r²SCAN+rVV10": 0.01}}, {"quantity": "reaction energy", "definition": "The energy of the path's end less that of the reactants apart. It's negative where the step releases energy. The product is the minimum in which this path ends, and may not be the lowest.", "eV": {"r²SCAN+rVV10": 0.14, "HSE06-D3(BJ)": 0.38, "rev-vdW-DF2": 0.58, "RPBE": 1.16}, "agreement": "The slab's 3 methods with dispersion agree on the sign, and span 0.44 eV, or 314% of r²SCAN+rVV10's value. RPBE, without dispersion, has the same sign as r²SCAN+rVV10.", "zero_point_term_to_add_eV": {"r²SCAN+rVV10": -0.14}}, {"quantity": "reaction energy to the lowest product found", "definition": "The energy of the same bond's splitting, to the lowest product of a separate search over sites and conformers, which a learned potential proposed and DFT relaxed. No path to that product was calculated. This case's series take this value. In it C48 is bonded to H51, H50, H49 and S45; F52 is bonded to Mo20 and Mo31.", "eV": {"r²SCAN+rVV10": -0.37, "HSE06-D3(BJ)": -0.35, "rev-vdW-DF2": -0.18, "RPBE": 0.73}, "agreement": "The slab's 3 methods with dispersion agree on the sign, and span 0.19 eV, or 51% of r²SCAN+rVV10's value. RPBE, without dispersion, has the opposite sign to r²SCAN+rVV10."}], "rate_constants": {"about": "log₁₀ of rates in s⁻¹ over one saddle at one site, by harmonic transition-state theory. Each takes its method's energies, and r²SCAN+rVV10's quantum vibrations of the atoms that the zero-point terms cover, with those under 50 cm⁻¹ raised to that. The spread is that of the methods with dispersion. It isn't the whole error, since tunnelling, other paths, anharmonic motion and the other atoms' entropy are left out. None is given where a barrier is too low for the theory, or from a molecule that the method binds by under 3kT. They haven't been checked against measurements, and aren't rates of growth or etching.", "tables": [{"of": "From the gas over the saddle. It's for a free site and an ideal gas at 1 Torr, and holds while adsorbed molecules mostly desorb again. None is given where they would mostly fill the site.", "rates": [{"celsius": 25, "log10_per_second": {"r²SCAN+rVV10": -8.6, "HSE06-D3(BJ)": -14.0, "rev-vdW-DF2": -8.2, "RPBE": -22.8}, "spread_in_decades": 5.8}, {"celsius": 250, "log10_per_second": {"r²SCAN+rVV10": -3.5, "HSE06-D3(BJ)": -6.6, "rev-vdW-DF2": -3.3, "RPBE": -11.6}, "spread_in_decades": 3.3}, {"celsius": 600, "log10_per_second": {"r²SCAN+rVV10": -0.5, "HSE06-D3(BJ)": -2.3, "rev-vdW-DF2": -0.4, "RPBE": -5.4}, "spread_in_decades": 1.9}]}, {"of": "From the path's start over the saddle. The molecule can desorb instead, so this doesn't rank gases by how readily they react.", "rates": [{"celsius": 25, "log10_per_second": {"r²SCAN+rVV10": -3.3, "HSE06-D3(BJ)": -8.5, "rev-vdW-DF2": -2.4, "RPBE": null}, "spread_in_decades": 6.1}, {"celsius": 250, "log10_per_second": {"r²SCAN+rVV10": 3.1, "HSE06-D3(BJ)": 0.2, "rev-vdW-DF2": 3.6, "RPBE": null}, "spread_in_decades": 3.4}, {"celsius": 600, "log10_per_second": {"r²SCAN+rVV10": 6.6, "HSE06-D3(BJ)": null, "rev-vdW-DF2": null, "RPBE": null}}]}, {"of": "Backwards from the path's end over the saddle.", "rates": [{"celsius": 25, "log10_per_second": {"r²SCAN+rVV10": 2.0, "HSE06-D3(BJ)": 0.6, "rev-vdW-DF2": 9.8, "RPBE": 4.9}, "spread_in_decades": 9.2}, {"celsius": 250, "log10_per_second": {"r²SCAN+rVV10": 6.5, "HSE06-D3(BJ)": 5.7, "rev-vdW-DF2": 10.9, "RPBE": 8.1}, "spread_in_decades": 5.2}, {"celsius": 600, "log10_per_second": {"r²SCAN+rVV10": 8.8, "HSE06-D3(BJ)": 8.3, "rev-vdW-DF2": 11.5, "RPBE": 9.8}, "spread_in_decades": 3.2}]}]}, "notes": ["In rev-vdW-DF2 the atoms' moments differ much from r²SCAN+rVV10's in the saddle.", "In RPBE the atoms' moments differ much from r²SCAN+rVV10's in the saddle."], "states": {"about": "All of these are r²SCAN+rVV10's, unless a key names another method. An atom's number is its place in the cell, and a bonded neighbour is any atom within about 1.3 times the sum of the covalent radii, which at a saddle can be a mere contact. Energies count from the surface before the step, with any arriving gas far away. An imaginary wavenumber is from DFT's curvature along a direction that the optimiser's model gave, so its size is roughly a lower limit. Stiff vibrations are the harmonic ones above 1300 cm⁻¹, of the atoms around the reacting bonds alone. An atom's moment is that within its Voronoi cell. A slab's gap and edges are those of the whole thin slab at its k-points, surface states and underside included, so they aren't the material's own. Those points omit Γ, so they can overstate even the slab's gap, and serve only to compare states. Where a molecule has no bound empty level, its LUMO is a state of its box. The dipole is the whole cell's, and is positive where its positive end is on top. Bader's charges are from VASP's smooth valence density, in basins that critic2 found, and in tests lay up to 0.23 e from those of our DFT code (about 6% of Si's, and 10% of H's). ", "in_order": [{"state": "the surface before the step", "is": "a minimum", "bonded_neighbours_Å": {"Mo20": "S16 2.37, S4 2.39, S1 2.39, S33 2.39, S36 2.39", "Mo31": "S16 2.37, S15 2.39, S11 2.39, S47 2.39, S43 2.39"}, "bader_charges_e": {"Mo20": 1.14, "Mo31": 1.14}, "gap_eV": {"r²SCAN+rVV10": 1.22, "HSE06-D3(BJ)": 1.68}, "band_edges_from_the_vacuum_eV": {"r²SCAN+rVV10": {"highest_filled": -6.07, "lowest_empty": -4.85}, "HSE06-D3(BJ)": {"highest_filled": -6.28, "lowest_empty": -4.6}}, "dipole_e_Å": 0.0}, {"state": "the arriving gas", "is": "a molecule of CH₃F", "lengths_Å": {"F52–C48": 1.39}, "stiff_vibrations_per_cm": [1467, 1481, 1483, 3018, 3108, 3110], "bonded_neighbours_Å": {"C48": "H51 1.09, H49 1.09, H50 1.09, F52 1.39", "F52": "C48 1.39"}, "bader_charges_e": {"C48": 0.56, "F52": -0.67}, "homo_lumo_gap_eV": {"r²SCAN+rVV10": 8.3, "HSE06-D3(BJ)": 9.04}}, {"state": "the path's start", "is": "a minimum", "energy_eV": -0.25, "lengths_Å": {"F52–C48": 1.4, "Mo20–F52": 3.71, "Mo31–C48": 4.71}, "stiff_vibrations_per_cm": [1463, 1475, 1476, 3022, 3117, 3119], "bonded_neighbours_Å": {"Mo20": "S16 2.37, S4 2.39, S1 2.39, S33 2.40, S36 2.40", "Mo31": "S16 2.37, S11 2.39, S15 2.39, S43 2.40, S47 2.40", "C48": "H51 1.09, H49 1.09, H50 1.09, F52 1.40", "F52": "C48 1.40"}, "bader_charges_e": {"Mo20": 1.15, "Mo31": 1.15, "C48": 0.55, "F52": -0.69, "sum over the atoms from the gas": -0.02}, "gap_eV": {"r²SCAN+rVV10": 1.2, "HSE06-D3(BJ)": 1.65}, "dipole_e_Å": 0.28}, {"state": "the saddle", "is": "a saddle", "energy_eV": 0.71, "lengths_Å": {"F52–C48": 1.84, "Mo20–F52": 2.33, "Mo31–C48": 3.84}, "imaginary_wavenumber_per_cm": 554, "stiff_vibrations_per_cm": [1400, 1403, 3102, 3273, 3280], "bonded_neighbours_Å": {"Mo20": "F52 2.33, S16 2.38, S1 2.39, S4 2.39, S33 2.40, S36 2.40", "Mo31": "F52 2.34, S16 2.38, S11 2.39, S15 2.39, S43 2.40, S47 2.40", "C48": "H50 1.08, H49 1.08, H51 1.08", "F52": "Mo20 2.33, Mo31 2.34"}, "bader_charges_e": {"Mo20": 1.3, "Mo31": 1.3, "C48": 0.0, "F52": -0.67, "sum over the atoms from the gas": -0.32}, "moments_muB": {"cell": 0.0, "Mo32": 0.49, "C48": -0.24}, "gap_eV": {"r²SCAN+rVV10": 0.74, "HSE06-D3(BJ)": 1.16}, "dipole_e_Å": 0.3}, {"state": "the path's end", "is": "a minimum", "energy_eV": 0.14, "lengths_Å": {"F52–C48": 2.99, "Mo20–F52": 2.14, "Mo31–C48": 4.33}, "stiff_vibrations_per_cm": [1386, 1387, 3095, 3278, 3284], "bonded_neighbours_Å": {"Mo20": "F52 2.14, S4 2.38, S36 2.39, S1 2.39, S33 2.40, S16 2.40", "Mo31": "F52 2.14, S15 2.38, S47 2.39, S11 2.39, S43 2.40, S16 2.40", "C48": "H50 1.08, H49 1.08, H51 1.08", "F52": "Mo20 2.14, Mo31 2.14"}, "bader_charges_e": {"Mo20": 1.38, "Mo31": 1.38, "C48": -0.1, "F52": -0.72, "sum over the atoms from the gas": -0.69}, "moments_muB": {"cell": 0.0, "Mo32": 0.75, "C48": -0.71}, "gap_eV": {"r²SCAN+rVV10": 0.79, "HSE06-D3(BJ)": 1.45}, "dipole_e_Å": 0.0, "other_bonds_since_the_reactants": "Mo31–F52 formed"}]}, "structures": {"about": "Positions in Å of the reacting groups and the atoms that hold them, with the vacuum along +z. The minima and saddles are r²SCAN+rVV10's. The slab is periodic in its plane, so two bonded atoms may be printed a cell apart.", "the path's start": "S1 -4.76 11.91 6.05; S4 -3.20 9.19 6.05; S11 -7.93 6.42 6.06; S15 -4.80 6.42 6.06; S16 -6.36 9.17 5.99; Mo20 -4.83 10.06 7.57; Mo31 -6.36 7.40 7.57; S33 -4.82 11.85 9.16; S36 -3.28 9.17 9.16; S43 -7.91 6.50 9.17; S47 -4.82 6.50 9.16; C48 -5.69 8.87 12.00; H49 -4.72 9.37 11.96; H50 -5.55 7.79 12.07; H51 -6.29 9.23 12.83; F52 -6.37 9.15 10.81", "the saddle": "S1 -4.76 11.91 6.05; S4 -3.21 9.22 6.05; S11 -7.91 6.45 6.05; S15 -4.81 6.45 6.05; S16 -6.36 9.19 6.03; Mo20 -4.81 10.09 7.60; Mo31 -6.37 7.40 7.60; S33 -4.82 11.91 9.16; S36 -3.21 9.19 9.15; S43 -7.94 6.49 9.16; S47 -4.79 6.47 9.15; C48 -6.19 9.09 11.04; H49 -5.25 9.59 11.22; H50 -6.24 8.03 11.22; H51 -7.10 9.67 11.17; F52 -6.18 9.09 9.20", "the path's end": "S1 -4.76 11.91 6.05; S4 -3.20 9.20 6.04; S11 -7.92 6.43 6.05; S15 -4.80 6.44 6.04; S16 -6.38 9.19 6.03; Mo20 -4.78 10.08 7.59; Mo31 -6.35 7.37 7.60; S33 -4.81 11.90 9.15; S36 -3.21 9.18 9.15; S43 -7.94 6.48 9.16; S47 -4.78 6.45 9.16; C48 -6.38 8.40 11.81; H49 -5.42 8.90 11.72; H50 -6.43 7.37 12.13; H51 -7.29 8.94 11.59; F52 -6.13 9.06 8.90"}, "run_times": ["search for the step's paths with the learned potential PET-MAD and D3(BJ) (52 atoms): 661 s on 16 vCPUs (AMD EPYC).", "starts for a second search with the learned potential PET-MAD and D3(BJ) (52 atoms): 159 s on 8 vCPUs (AMD EPYC).", "searches for saddles and their ends with a learned potential, and not DFT (52 atoms): 55 s on one shared H100.", "single points on a second search's paths with the learned potential PET-MAD and D3(BJ) (52 atoms): 52 s on 4 vCPUs (AMD EPYC).", "r²SCAN+rVV10 relaxation in VASP, with the learned potential PET-MAD choosing the steps, 7 runs (47 to 52 atoms): 502 to 1,696 s each on 32 vCPUs (AMD EPYC, Intel Xeon).", "r²SCAN+rVV10 single point in VASP, after a rough start in RPBE, 13 runs (47 to 52 atoms): 1,253 to 3,341 s each on 32 vCPUs (AMD EPYC, Intel Xeon).", "r²SCAN+rVV10 relaxation of a molecule in VASP, with the learned potential PET-MAD choosing the steps (5 atoms): 391 s on 8 vCPUs (AMD EPYC).", "r²SCAN+rVV10 single point of a molecule in VASP, after a rough start in RPBE (5 atoms): 122 s on 8 vCPUs (AMD EPYC).", "r²SCAN+rVV10 search for saddles and their ends in VASP, with the learned potential PET-MAD choosing the steps, 2 runs (52 atoms): 11,328 to 20,338 s each on 32 vCPUs (AMD EPYC, Intel Xeon).", "rev-vdW-DF2 single point in VASP, after a rough start in RPBE, 3 runs (47 to 52 atoms): 814 to 903 s each on 16 vCPUs (AMD EPYC).", "RPBE single point in VASP, after a rough start in RPBE, 3 runs (47 to 52 atoms): 677 to 866 s each on 16 vCPUs (AMD EPYC).", "HSE06-D3(BJ) single point in VASP, after a rough start in RPBE, 5 runs (47 to 52 atoms): 3,126 to 6,569 s each on 32 vCPUs (AMD EPYC, Intel Xeon).", "rev-vdW-DF2 single point of a molecule in VASP, after a rough start in RPBE (5 atoms): 35 s on 8 vCPUs (AMD EPYC).", "RPBE single point of a molecule in VASP, after a rough start in RPBE (5 atoms): 16 s on 8 vCPUs (AMD EPYC).", "HSE06-D3(BJ) single point of a molecule in VASP, after a rough start in RPBE (5 atoms): 29 s on 8 vCPUs (AMD EPYC).", "rev-vdW-DF2 single point in VASP, after a rough start in RPBE, 2 runs (52 atoms): 370 to 966 s each on 32 vCPUs (AMD EPYC).", "RPBE single point in VASP, after a rough start in RPBE, 2 runs (52 atoms): 445 to 974 s each on 32 vCPUs (AMD EPYC).", "r²SCAN+rVV10 force constants by finite differences in VASP, 4 runs (47 to 52 atoms): 4,785 to 15,629 s each on 32 vCPUs (AMD EPYC, Intel Xeon).", "r²SCAN+rVV10 force constants by finite differences in VASP (5 atoms): 581 s on 8 vCPUs (AMD EPYC)."]}